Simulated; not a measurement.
{"formula": "La3FeSiS7", "space_group": "P6_3", "property": "orbital make-up of the electronic states", "method": {"name": "r²SCAN, with Löwdin's projections of the states", "program": "our DFT code", "known_error": "In our tests on 61 crystals, our DFT code and VASP agreed within 0.05 eV on a centre and 1 point on a share nine times in ten, but another choice of orbitals often changes a share by 10 to 60% of itself, and typically moves a centre by 0.1 eV, or by 0.3 for an early metal's d and 0.7 for a metal's p."}, "notes": ["Our DFT code projects the states on free atoms' orbitals, made orthogonal by Löwdin's method, and our own script averages over energy, so counts and shares are approximate.", "A shell's centre is the mean energy of the middle 80% of its filled states, over all its element's atoms, and its marks are the means around their 10% and 90% points. Its count includes its share of the bonds, so a formally empty shell has one too.", "Energies are from the valence-band top, and states are counted down to −12 eV, or −17 for La 5d, Si 3p and S 3p. A shell may have gaps between its marks, so its centre is a mean and needn't be a level. Weight in a distant band can pull a mark far out, and the centre too.", "The shares of the highest filled and the lowest empty state are means over any states that are degenerate with them. Those within 0.3 eV can differ, since a flatter band nearby can outweigh that state.", "The rest of the states lies in shells that aren't named, such as most elements' outer s, or in no orbital, as between the atoms. Most metals' empty p shells aren't projected on, so their neighbours' counts and shares take in part of that weight.", "The d shell of La is wide enough to take in part of the neighbours' states, so its weight in the filled states can be too high.", "The f shell of La is empty in the free atom, so its count is mixed in from other states, and its weight in the filled states depends much on the projection.", "r²SCAN puts the empty f levels of La too low, so their share of the lowest empty states can be too high.", "The remaining notes are on the crystal's structure and ground state.", "r²SCAN can choose the wrong magnetic order, or give one to a crystal that really has none."], "caution": "The crystal's structure or ground state is in some doubt; see the notes after the results.", "values": {"filled_shells": {"La 5d": {"electrons_per_atom": 1.7, "centre_eV": null, "lower_mark_eV": null, "upper_mark_eV": -2.4}, "La 4f": {"electrons_per_atom": 0.2, "centre_eV": -2.92, "lower_mark_eV": -4.9, "upper_mark_eV": -0.4}, "Fe 3d": {"electrons_per_atom": 6.7, "centre_eV": -2.06, "lower_mark_eV": -4.5, "upper_mark_eV": -0.1}, "Si 3p": {"electrons_per_atom": 2.1, "centre_eV": null, "lower_mark_eV": null, "upper_mark_eV": -4.9}, "S 3p": {"electrons_per_atom": 4.7, "centre_eV": -4.07, "lower_mark_eV": -6.1, "upper_mark_eV": -2.6}}, "shares_within_0.3_eV_of_the_valence_band_top_percent": {"Fe 3d": 73, "S 3p": 9, "La 5d": 9, "La 4f": 5, "the rest": 4}, "shares_within_0.3_eV_of_the_conduction_band_bottom_percent": {"La 5d": 69, "La 4f": 14, "S 3p": 4, "Si 3p": 2, "Fe 3d": 1, "the rest": 10}, "shares_of_the_highest_filled_state_percent": {"Fe 3d": 72, "S 3p": 13, "La 5d": 7, "La 4f": 5, "the rest": 3}, "shares_of_the_lowest_empty_state_percent": {"La 5d": 73, "La 4f": 10, "Si 3p": 3, "S 3p": 2, "the rest": 11}}, "structure": {"cell": {"a": 10.297, "c": 5.836}, "sites": [["La", "6c", 0.1264, 0.3563, 0], ["Fe", "2a", 0, 0, 0.2406], ["Si", "2b", "1/3", "2/3", 0.5826], ["S", "2b", "1/3", "2/3", 0.2226], ["S", "6c", 0.0841, 0.2376, 0.4753], ["S", "6c", 0.1144, 0.5883, 0.7199]], "relaxed_in": "r²SCAN", "starting_structure": "a calculated one from the Materials Project"}, "ground_state": {"method": "r²SCAN", "program": "our DFT code", "energy_above_hull_meV_per_atom": 44, "magnetic_order": "antiferromagnetic"}, "notes_on_the_results": {"notes": ["Part of La 5d lies far down, among the s bands, which pull its lower mark down to −13.1 eV, and can pull its centre too, which comes out at −5.14 eV, so neither is given as a value.", "Part of Si 3p lies far down, among the s bands, which pull its lower mark down to −14.1 eV, and can pull its centre too, which comes out at −8.51 eV, so neither is given as a value.", "The remaining notes are on the crystal's structure and ground state.", "Started from a learned potential's guess instead, DFT relaxes the crystal into another form, with space group P1 and 22.71 Å³ per atom, which is 7 meV per atom lower, and which the energy above the hull doesn't count.", "Without a U, the gap in r²SCAN of a compound with moments on an open d shell can be several times too narrow."]}, "run_times": {"this_property": ["Our DFT code, r²SCAN single point with density of states (24 atoms, 80 k-points, 490-point k-mesh for the density of states, spin-polarised): 3.6 min on 16 vCPUs (AMD EPYC)."]}}